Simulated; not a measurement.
{"material": "amorphous Hf₈₂Zr₁₀La₈ oxide", "nominal_atomic_percent": {"Hf": 27.7, "La": 2.7, "O": 66.22, "Zr": 3.38}, "how_its_cells_were_made": "The learned potential PET-MAD-S 1.6 cooled 6 melts of about 100 atoms (starting temperature 4300 to 4500 K) at 94 to 99 K/ps, with its pressure corrected to DFT's, to 45% of their starting temperature, and then to 300 K in a few ps. VASP, in r²SCAN+rVV10 without spin, then relaxed each glass's atoms and volume at 0 K. Springs kept the hot anions from pairing. So fast a quench leaves more disorder than a real glass has, and the composition may really crystallise or unmix.", "cell": "Number 5 of 6. One cell's values scatter about the glass's.", "atoms_in_the_cell": {"Hf": 27, "La": 4, "O": 66, "Zr": 3}, "structure": {"method": "A learned potential's quench, last relaxed in r²SCAN+rVV10 by our DFT code.", "cubic_cell_side_angstrom": 10.671, "positions_angstrom": {"Hf": [[7.01, 8.38, 7.2], [0.71, 1.02, 10.42], [8.75, 2.4, 2.12], [10.48, 5.4, 0.64], [10.11, 6.16, 6.83], [8.52, 7.51, 10.14], [5.0, 10.19, 9.25], [1.07, 8.02, 9.24], [6.01, 1.51, 0.96], [4.83, 8.4, 4.53], [6.11, 5.14, 7.2], [8.57, 3.63, 9.34], [3.58, 2.31, 9.52], [7.72, 10.45, 4.19], [8.74, 3.06, 5.83], [0.64, 3.26, 7.96], [2.17, 10.57, 7.38], [4.06, 7.3, 9.64], [10.36, 8.73, 1.97], [2.95, 9.77, 1.41], [6.38, 8.99, 1.37], [5.49, 4.07, 3.97], [4.12, 0.74, 4.11], [6.15, 1.56, 7.18], [3.59, 2.99, 6.25], [2.77, 6.01, 7.01], [3.05, 6.47, 1.98]], "La": [[9.24, 0.11, 7.57], [6.25, 4.97, 0.87], [8.05, 6.83, 4.31], [0.64, 0.96, 4.12]], "O": [[6.63, 7.3, 0.29], [2.53, 1.35, 5.66], [1.12, 4.83, 6.53], [2.41, 7.84, 0.44], [4.06, 0.84, 7.74], [10.52, 7.48, 0.22], [9.55, 9.82, 3.48], [7.66, 2.74, 0.31], [2.5, 0.91, 2.58], [10.1, 6.87, 8.7], [10.39, 7.12, 5.04], [5.21, 2.03, 5.44], [1.47, 8.96, 2.97], [3.86, 2.75, 3.74], [6.56, 10.39, 7.76], [9.21, 2.13, 4.03], [4.57, 8.95, 0.24], [10.05, 6.71, 2.5], [4.05, 4.85, 2.62], [2.7, 3.69, 8.02], [1.72, 1.53, 8.53], [5.53, 1.6, 9.53], [0.92, 9.91, 0.69], [1.27, 3.35, 3.58], [4.17, 4.8, 5.65], [0.82, 9.96, 5.97], [6.8, 8.66, 3.35], [9.91, 1.83, 9.23], [6.49, 3.01, 2.57], [6.46, 5.66, 3.16], [2.3, 6.42, 8.99], [9.47, 4.79, 4.97], [8.39, 8.78, 8.64], [1.6, 5.04, 1.55], [5.57, 8.3, 8.63], [7.46, 0.66, 2.34], [6.91, 4.15, 5.56], [5.66, 10.24, 4.87], [4.87, 0.08, 2.18], [5.98, 7.28, 5.76], [10.66, 4.17, 9.73], [3.27, 0.39, 10.4], [4.56, 6.07, 8.01], [4.18, 8.07, 2.63], [3.03, 9.05, 8.51], [8.57, 5.47, 10.63], [8.0, 6.5, 6.94], [1.2, 7.45, 7.04], [5.11, 3.31, 7.63], [10.28, 1.45, 1.4], [10.47, 2.07, 6.47], [6.91, 4.75, 8.93], [4.45, 2.89, 0.7], [7.7, 1.17, 5.73], [7.84, 2.43, 7.79], [8.5, 8.84, 1.02], [1.94, 6.41, 3.77], [3.34, 7.44, 5.67], [0.56, 9.98, 8.7], [4.23, 5.92, 0.35], [1.96, 2.57, 0.21], [8.2, 9.19, 5.79], [6.54, 10.44, 0.0], [9.7, 4.21, 2.09], [3.21, 9.7, 4.73], [9.47, 4.25, 7.51]], "Zr": [[0.34, 5.17, 3.68], [1.54, 8.21, 4.97], [2.69, 3.2, 2.09]]}}, "density": {"method": "The volume that VASP's r²SCAN+rVV10 gave after the learned potential's quench.", "known_error": "It was 4% from the measured density (root mean square) in 45 oxide glasses and dense films.", "g_per_cm3": 9.16}, "thermal_conductivity": {"method": "Calculated by the harmonic theory of Allen and Feldman, in r²SCAN+rVV10 without spin, by our plane-wave PAW DFT code. That relaxed the cell's atoms again at its volume, to 0.003 eV/Å, and found its force constants by perturbation theory, at 500 eV and Γ. They were interpolated to 4×4×4 wavevectors, with the long-ranged forces of the Born charges. A mode's diffusivity sums its couplings to the others by the heat flux, and we gave that sum's delta function a Gaussian's standard deviation of 1.1 meV, which is four spacings of the lower half of the modes. The modes have Bose–Einstein statistics, and the structure is frozen at every temperature. Anharmonicity, the long free paths of sound waves, any electrons' heat and a film's interfaces are left out.", "known_error": "It usually reads low, and it failed its check on films. For about 55 bulk oxide glasses at room temperature, it gave a median 0.8 of the measured value, and 0.65 to 1.1 for eight in ten. About a quarter of those were measured as diffusivities, which we multiplied by our own heat capacities. For 19 oxide and nitride films the median was 0.8 too, but that range was 0.5 to 1.6, and it predicted the changes between one laboratory's films no better than assuming none. In–Zn and In–Ga–Zn oxides read 0.45 to 0.75, and no oxide of Hf or Zr could be checked. Other temperatures are nearly unchecked, and the cold values can be much lower still, as Si₃N₄'s was at 100 K.", "at_300_k_w_per_m_k": 0.896, "along_x_y_and_z_at_300_k_w_per_m_k": [0.931, 0.897, 0.859], "by_temperature_w_per_m_k": {"100 K": 0.431, "150 K": 0.605, "200 K": 0.736, "250 K": 0.829, "300 K": 0.896, "400 K": 0.977, "500 K": 1.02, "600 K": 1.05}}, "dielectric_response": {"method": "Perturbation theory in r²SCAN+rVV10 by our DFT code, on a shifted 2×2×2 mesh, with the ions' part from the harmonic modes at Γ. One soft mode can dominate that part in a cell.", "known_error": "These weren't themselves checked against measurements. In 356 oxide cells both constants were a median 2% above those of a method in VASP, whose static constant erred by about 25% against measured oxides. That one was 1.6 to 1.8 times too high for five of nine films with much La or Zr, and only 0.4 to 0.6 of the four highest measured constants, those of Nb₂O₅, SrTa₂O₆, LaLuO₃ and a bismuth borate.", "electronic_dielectric_constant": 4.6, "static_dielectric_constant": 24.5, "mean_born_charges_e": {"Hf": 4.99, "La": 4.32, "O": -2.54, "Zr": 5.18}}, "run_times": ["r²SCAN+rVV10 relaxation, perturbation theory with a field and Allen–Feldman sums in our DFT code (100 atoms): 783 s on 16 vCPUs (AMD EPYC)."]}